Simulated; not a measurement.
{"formula": "Mg4Se3S", "space_group": "R3m", "property": "spin–orbit splittings at the band edges", "method": {"name": "r²SCAN with spin–orbit coupling", "program": "dft", "known_error": "In our tests on 11 semiconductors with no atom heavier than tellurium, r²SCAN's split-off energies were typically 5% under the measured ones (in Carrier and Wei, arXiv:cond-mat/0403409), while its gaps are usually too narrow, and its spin splittings have had only one test against measurement (Sakano et al., arXiv:1205.3005)."}, "notes": ["The bands, and so the gap, were made self-consistent with spin–orbit coupling, with no atom moved.", "The remaining notes are on the crystal's structure and ground state.", "The gap in r²SCAN+rVV10 is typically 20 to 30% too narrow, by our tests."], "caution": "The crystal's structure or ground state is in some doubt; see the notes after the results.", "structure": {"cell": {"a": 4.14, "c": 40.621}, "sites": [["Mg", "3a", 0, 0, 0], ["Mg", "3a", 0, 0, 0.2483], ["Mg", "3a", 0, 0, 0.4965], ["Mg", "3a", 0, 0, 0.7447], ["Se", "3a", 0, 0, 0.1851], ["Se", "3a", 0, 0, 0.4334], ["Se", "3a", 0, 0, 0.9368], ["S", "3a", 0, 0, 0.6845]], "relaxed_in": "r²SCAN+rVV10", "starting_structure": "a calculated one from the Materials Project"}, "values": {"r²SCAN_gap_without_the_coupling_eV": 3.39, "r²SCAN_gap_with_the_coupling_eV": 3.26, "valence_top_at": "Γ", "conduction_bottom_at": "Γ", "valence_spin_splitting_meV": 0, "valence_spin_splitting_coefficient_α_eV_Å": "under 0.05", "conduction_spin_splitting_meV": 0, "conduction_spin_splitting_coefficient_α_eV_Å": "under 0.05"}, "ground_state": {"method": "r²SCAN+rVV10", "program": "dft", "energy_above_hull_meV_per_atom": 39, "magnetic_order": "none"}, "notes_on_the_results": {"notes": ["Without the coupling, neither edge is a threefold level that lies clear of the other bands, so no split-off energy is given.", "Spins at the valence edge: the band's two branches lie within 1 meV of each other. Near Γ they have no splitting that is linear in k, or one with a coefficient under 0.05 eV Å.", "Spins at the conduction edge: the band's two branches lie within 1 meV of each other. Near Γ they have no splitting that is linear in k, or one with a coefficient under 0.05 eV Å. The fit gives about 0.006, which is too small to be resolved here.", "The remaining notes are on the crystal's structure and ground state.", "Another structure of this formula, one from Alexandria in space group Pmn2_1, lies 11 meV per atom below the crystal."]}, "run_times": {"this_property": ["r²SCAN single point, 2 runs (8 atoms): 7 s (64 k-points) and 10 s (196 k-points) on 4 vCPUs (AMD EPYC).", "r²SCAN single point with band energies, 2 runs (8 atoms, 64 k-points): 7 s (bands at 8 k-points) and 14 s (bands at 41 k-points) on 4 vCPUs (AMD EPYC).", "r²SCAN+SOC single point with band energies (8 atoms, 64 k-points, with a search for the band edges over many further k-points): 17 s on 16 vCPUs (AMD EPYC).", "Together these used 7.1 vCPU-minutes."]}}